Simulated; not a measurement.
{"formula": "BiMg2O2(PO4)", "space_group": "Pnma", "property": "point defect", "of": {"defect": "F on O's site", "site": ["O", "8d", 0.0045, 0.5019, 0.8281]}, "method": {"name": "HSE06 supercell at one k-point, with the atoms held where r²SCAN left them after a search in PBEsol, and corrected for its size", "program": "VASP 6.6.1, with our DFT code for the band gap and the permittivities, and pydefect 0.10.1 for the correction"}, "notes": ["Only the nearest neighbours are listed, so longer bonds may be left out.", "In such a compound of Bi, HSE06's gap may be too wide as well as too narrow, and the levels' depths err with it.", "The remaining notes are on the crystal's structure and ground state.", "With spin–orbit coupling a gap in r²SCAN is usually too narrow, so it needn't be nearer the real one than the gap without."], "caution": "The crystal's structure or ground state is in some doubt; see the notes after the results.", "structure": {"cell": {"a": 11.901, "b": 5.286, "c": 7.808}, "sites": [["Bi", "4c", 0.0971, 0.25, 0.0088], ["Mg", "4c", 0.4011, 0.25, 0.1906], ["Mg", "4c", 0.4058, 0.25, 0.7984], ["P", "4c", 0.1983, 0.25, 0.4823], ["O", "4c", 0.2551, 0.25, 0.3068], ["O", "4c", 0.284, 0.25, 0.6274], ["O", "8d", 0.0045, 0.5019, 0.8281], ["O", "8d", 0.1245, 0.0077, 0.4946]], "relaxed_in": "r²SCAN", "starting_structure": "a calculated one from the Materials Project"}, "values": {"host_band_gap_eV": 5.08, "stable_charges": [1, -1], "transition_levels": [{"charges": "+1/-1", "above_valence_band_eV": 3.99, "below_conduction_band_eV": 1.1}]}, "ground_state": {"method": "r²SCAN", "program": "our DFT code", "energy_above_hull_meV_per_atom": 0, "magnetic_order": "none"}, "notes_on_the_results": {"notes": ["Charges from +1 to −1 were calculated, in a supercell of 80 atoms whose images lie 9.4 Å apart. There, at one mean-value k-point, away from Γ, VASP relaxed 14 defect structures with PBEsol, and then, with r²SCAN, the best at each charge that the defect held. A relaxation stops, often at its first step in the second functional, once it is predicted to gain under 4 meV more in the first or 8 meV in the second, and that gain is counted. One that runs out of steps may have up to 50 meV left. The size correction (after Kumagai and Oba) uses a static permittivity of 7.6 to 16.2 by axis. Of three sites it is on the one that is lowest at a charge of +1, by 1.19 and 1.44 eV in PBEsol. Its other charges were started only there, and on another site its levels may differ. Of the four sites that O has, only three were calculated.", "VASP then ran HSE06 on three of the defect's structures and on the perfect cell, with the atoms held. Those are the states that were stable in r²SCAN or might become so, and the hybrid hasn't tested any other charge. The valence-band top is the perfect cell's highest level, moved by r²SCAN's step from its k-point to the true top, and the gap of 5.1 eV is HSE06's by our DFT code. These values leave out spin–orbit coupling, which narrows the ground state's gap by 0.45 eV.", "As the Fermi level rises through the gap, the defect's charge goes from +1 to −1. (+1/−1) lies 3.99 eV above the valence-band top and 1.10 eV below the conduction-band bottom. It takes more than one electron at once (negative U), and there the charge 0 lies 0.25 eV higher.", "Counting from the valence-band top, the study from r²SCAN's energies, in the same gap, has (+1/−1) at 3.89 eV.", "At a charge of +1, it has 2 Mg at 2.01 Å and 1 Bi at 2.47 Å, where O had 2 Mg at 2.03 Å and 2 Bi at 2.19 to 2.23 Å (of which 1 Bi is now 2.56 Å away). At a charge of −1, it has 2 Mg at 1.91 Å, where O had 2 Mg at 2.03 Å and 2 Bi at 2.19 to 2.23 Å (of which 2 Bi are now 2.80 to 2.93 Å away), and lies 0.9 Å off the site.", "The remaining notes are on the crystal's structure and ground state.", "The ground state's band edges weren't searched for again with spin–orbit coupling, so its gap with that may be too wide.", "Without spin–orbit coupling, a wide gap in r²SCAN of an oxide of Bi is typically within about 10% of the measured edge of absorption."], "on_the_method": {"known_error": "Twenty donors' levels were 0.13 eV from measured ones on average, but the eight deeper than 0.1 eV were 0.3 off and the worst 1.2."}}, "run_times": {"this_property": ["Our DFT code, r²SCAN single point (40 atoms, 24 k-points): 18 s on 4 vCPUs (AMD EPYC).", "Our DFT code, HSE06 single point with band energies (40 atoms, 18 k-points, bands at 3 k-points): 3.0 min on 16 vCPUs (AMD EPYC).", "Our DFT code, r²SCAN single point with band energies (40 atoms, 54 k-points, bands at 4 k-points): 22 s on 16 vCPUs (Intel Xeon).", "Our DFT code, r²SCAN DFPT Γ-point phonons, permittivity and Born charges with their ground state (40 atoms, 24 k-points, further k-points of its own for the field's response): 3.3 min on 16 vCPUs (AMD EPYC).", "pydefect, finite-size charge corrections, 15 runs: 2 to 3 s each on 4 vCPUs, summing to 42 s.", "Its runs, timed or not, include those on the perfect crystal, and the semilocal search for the defect's structures."]}}